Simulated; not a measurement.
{"formula": "Fe14ZnSi", "space_group": "P4/mmm", "property": "Bader charges", "method": {"name": "r²SCAN, with Bader's analysis of the density", "program": "our DFT code", "known_error": "In our tests on over 100 crystals, our DFT code's and VASP's mean charges of an element differed by 0.01 e in the median, and by about 0.3 e at most, in perchlorates, where our DFT code's match a calculation with all the electrons."}, "notes": ["Sites are numbered by element in the order of the structure's list, and are given only where an element's atoms differ by 0.05 e or more.", "A Bader charge is not an oxidation state: in a salt it's usually smaller, and in an alloy it also counts how the atoms share the space.", "Our own script averages the atoms' charges, and gives any maximum of the density on a bond between two like atoms of a non-metal or metalloid to those atoms.", "Electrons between the atoms, as in an electride, count as an atom's unless the density has a maximum there.", "The remaining notes are on the crystal's structure and ground state.", "r²SCAN puts the magnetic metals Cr, Fe and Co too low in energy beside many of their compounds, so one that has been made can seem unstable, most of all where that element is among its competing phases.", "r²SCAN can give a metal moments that are too large, or that the real one lacks, and can choose the wrong order."], "structure": {"cell": {"a": 5.744, "c": 5.676}, "sites": [["Fe", "1a", 0, 0, 0], ["Fe", "1c", 0.5, 0.5, 0], ["Fe", "2e", 0, 0.5, 0.5], ["Fe", "2f", 0, 0.5, 0], ["Fe", "8r", 0.2515, 0.2515, 0.2467], ["Zn", "1b", 0, 0, 0.5], ["Si", "1d", 0.5, 0.5, 0.5]], "relaxed_in": "r²SCAN", "starting_structure": "a calculated one from the Alexandria database"}, "values": {"mean_charges_e": {"Fe": 0.03, "Zn": -0.09, "Si": -0.36}, "charges_of_unlike_sites_e": {"Fe1": -0.05, "Fe2": 0.02, "Fe3": 0.04, "Fe4": 0.05, "Fe5": 0.04}, "mean_basin_volumes_Å3": {"Fe": 11.5, "Zn": 11.9, "Si": 13.9}}, "ground_state": {"method": "r²SCAN", "program": "our DFT code", "energy_above_hull_meV_per_atom": 16, "magnetic_order": "ferromagnetic"}, "run_times": {"this_property": ["Our DFT code, r²SCAN single point with Bader charges (16 atoms, 1,134 k-points, spin-polarised): 82 s on 16 vCPUs (AMD EPYC)."]}}